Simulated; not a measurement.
{"formula": "La2W2Si2C", "space_group": "C2/m", "property": "electric field gradients and quadrupole couplings", "method": {"name": "r²SCAN", "program": "dft", "known_error": "In our tests on 74 crystals, 83 quadrupole couplings of various elements lay typically 10% from the measured ones, and within 25% four times in five, though small ones can be far off."}, "notes": ["The gradients are for atoms at rest. Vzz is the tensor's principal value of largest size. A coupling is the size of eQVzz/h, for the isotope's tabulated quadrupole moment Q (Stone, IAEA, INDC(NDS)-0833, 2021).", "Spin–orbit coupling is left out, which can move the gradients at and beside W. In our tests it moved some heavy elements' by next to nothing, and Bi's in Bi₂Se₃ by over half.", "We haven't compared a gradient at W with measurement, so the known error doesn't cover it."], "caution": "Some of these results are doubtful; see the notes after them.", "structure": {"cell": {"a": 11.303, "b": 3.997, "c": 7.497, "beta": 126.32}, "sites": [["La", "4i", 0.4217, 0, 0.6953], ["W", "4i", 0.2053, 0, 0.0752], ["Si", "4i", 0.1382, 0, 0.6827], ["C", "2a", 0, 0, 0]], "relaxed_in": "r²SCAN", "starting_structure": "a calculated one from the Alexandria database"}, "values": {"sites": {"La": {"Vzz_1e21_V_per_m2": 1.69, "asymmetry": 0.67, "Vzz_axis": "at 85° to its shortest bond (to C)", "isotope": "139La", "quadrupole_coupling_size_MHz": 8.42, "highest_NQR_line_MHz": 1.72}, "W": {"Vzz_1e21_V_per_m2": -22.8, "asymmetry": 0.49}, "Si": {"Vzz_1e21_V_per_m2": 3.41, "asymmetry": 0.16}, "C": {"Vzz_1e21_V_per_m2": -3.12, "asymmetry": 0.53}}}, "ground_state": {"method": "r²SCAN", "program": "dft", "energy_above_hull_meV_per_atom": 12, "magnetic_order": "none"}, "notes_on_the_results": {"notes": ["At W, Si and C, a coarser mesh of k-points may change the gradient by up to a quarter, or by 0.04 × 10²¹ V/m² where it is small."]}, "run_times": {"this_property": ["r²SCAN single point with electric field gradients, 2 runs (7 atoms): 11 s (1,536 k-points) and 25 s (3,267 k-points) on 16 vCPUs (AMD EPYC)."]}}